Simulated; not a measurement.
{"formula": "La2CuTi3O10", "space_group": "I-4m2", "property": "effective masses", "method": {"name": "r²SCAN without spin–orbit coupling or phonons, as the bare bands' conductivity masses, averaged over each edge's carriers at 300 K", "program": "The DFT code and BoltzTraP2 26.3.1"}, "notes": ["A carrier's mass is the harmonic mean over directions.", "The distance to the next band is the least at one k-point, among the states within 0.1 eV of the edge.", "The moments are held in their order, which a real crystal may have lost at 300 K. Another order, even of nearly the same energy, can halve or double a heavy mass.", "Values are capped at 50 mₑ. A heavier mass is only rough, and the interpolation's noise can make it far too light.", "The remaining notes are on the crystal's structure and ground state.", "r²SCAN can choose the wrong magnetic order, or give one to a crystal that really has none."], "caution": "Some of these results are doubtful; see the notes after them.", "structure": {"cell": {"a": 3.831, "c": 26.096}, "sites": [["La", "4e", 0, 0, 0.4173], ["Cu", "2c", 0, 0.5, 0.25], ["Ti", "2a", 0, 0, 0], ["Ti", "4e", 0, 0, 0.1621], ["O", "4e", 0, 0, 0.0741], ["O", "4e", 0, 0, 0.2307], ["O", "4f", 0, 0.5, 0.0007], ["O", "4f", 0, 0.5, 0.1474], ["O", "4f", 0, 0.5, 0.6443]], "relaxed_in": "r²SCAN", "starting_structure": "a calculated one from the Materials Project"}, "values": {"electron_mass_mₑ": 5.8, "electron_masses_by_direction_mₑ": {"in the ab plane": 3.9, "along c": "over 50"}, "electron_density_of_states_mass_mₑ": 4.7, "effective_density_of_conduction_states_at_300_K_per_cm3": 2.6e+20, "distance_to_the_next_conduction_band_of_its_spin_eV": 1.67, "hole_mass_mₑ": 2.5, "hole_masses_by_direction_mₑ": {"in the ab plane": 1.7, "along c": "over 50"}, "hole_density_of_states_mass_mₑ": 4.2, "effective_density_of_valence_states_at_300_K_per_cm3": 2.1e+20, "distance_to_the_next_valence_band_of_its_spin_eV": 0.37}, "ground_state": {"method": "r²SCAN", "program": "dft", "energy_above_hull_meV_per_atom": 60, "magnetic_order": "antiferromagnetic"}, "notes_on_the_results": {"notes": ["Electrons: 3.85 mₑ in the ab plane and 29000 along c, with a harmonic mean of 5.78. Their density-of-states mass, with all bands and valleys, is 4.71 mₑ. At the edge's own wavevector, the next band of its spin lies 1.89 eV higher. Among the states within 0.1 eV of the edge, that vertical distance falls to about 1.67 eV.", "Holes: 1.71 mₑ in the ab plane and 97 along c, with a harmonic mean of 2.54. Their density-of-states mass, with all bands and valleys, is 4.18 mₑ. At the edge's own wavevector, the next band of its spin lies 0.48 eV lower. Among the states within 0.1 eV of the edge, that vertical distance falls to about 0.37 eV.", "The gap of these bands, 1.13 eV, is well under HSE06's, 3.55, but HSE06 can overstate the gaps of such compounds, so either may be the nearer.", "The magnetic cell is twice as large as the crystal's primitive cell. That folds the bands, so the next band can be the same one, brought from another wavevector.", "The remaining notes are on the crystal's structure and ground state.", "Without a U, the gap in r²SCAN of a compound with moments on an open d shell can be several times too narrow."], "on_the_method": {"known_error": "We have no test on magnets or on bands as narrow as its electrons', whose masses depend strongly on the functional, and whose real carriers often hop as small polarons."}}, "run_times": {"this_property": ["r²SCAN single point with band energies, 6 runs (32 atoms, 100 k-points, spin-polarised): from 40 s (bands at 1 k-point) to 4.7 min (bands at 320 k-points) on 16 vCPUs (AMD EPYC), summing to 14 min.", "BoltzTraP2, band interpolation and Boltzmann transport (32 atoms, 8 bands, 294 irreducible k-points): 5 s on 4 vCPUs (AMD EPYC).", "Together these used 3.8 vCPU-hours."]}}